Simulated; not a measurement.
{"property": "adsorption energy", "adsorbate": "aniline", "adsorbate_name": "aniline", "adsorbate_formula": "C6H7N", "surface": "bare θ-TaN(0001), ending in Ta", "series": ["Adsorption of ammonia and the primary amines, RNH2, on bare θ-TaN(0001), ending in Ta, changing the group R", "Adsorption of substituted benzenes on bare θ-TaN(0001), ending in Ta, changing the substituent", "Adsorption of aniline on the bare close-packed faces of TiN, TaN and WC, changing the compound"], "definition": "The energy of the slab with one adsorbate, less those of the relaxed clean slab and the free adsorbate, so that a negative one means binding. It has no zero-point, thermal or spin–orbit term.", "method": "Plane-wave PAW DFT, with a dipole correction and Gaussian smearing of 0.2 eV, extrapolated to none. r²SCAN+rVV10 relaxed the slabs at a cutoff of 570 eV with a shifted 2×2 mesh, and their energies are single points with a shifted 3×3 mesh. rev-vdW-DF2 and vdW-DF2 each relaxed the lowest structure and its references again, with no search of its own (so a looser form may be lower in it) and with the slab scaled to its own lattice, at 510 eV (570 for vdW-DF2). The free adsorbate is in a box, at Γ with 0.01 eV of smearing, relaxed from a conformer that the learned potential OrbMol chose. The DFT code's cutoffs are the middle of a smooth edge, and its single points have its search for lower electronic states. The slab's runs have no spin.", "slab": "The slab was cut from the bulk crystal, with 7 atomic layers, and Ta outermost on both sides. The lowest 3 are held at the bulk's places. Its cell has 48 Ta and 36 N, and one adsorbate on one side, which is 1.12 per nm².", "search": "The learned potential PET-MAD with D3 and another learned potential proposed poses from 240 starts and 64 further moves. DFT took a few steps in 5 trials, and went on to relax 1. The search was for the whole molecule, and didn't look for its reactions, whose products may lie much lower. Starts were put in contact, so a barrier may lie between the gas and a structure here.", "known_errors": "Against 5 measured energies of small molecules on RuO₂, IrO₂ and TiN, r²SCAN+rVV10 failed our check. It missed them by 0.47 eV on average (41% of their mean), mostly binding too strongly. The other methods' errors in the energies were 31% in rev-vdW-DF2, 17% in vdW-DF2 and 36% in RPBE. Against the RPA on its own structures, on Cu, Ru, Mo and TiN, r²SCAN+rVV10 bound molecules more strongly by 0.42 eV on average (44%, in 38 cases), and atoms and radicals by 0.45 eV (12%, in 17). rev-vdW-DF2 did so by 21% and 13%. In 70 random cases, two searches that were at least as thorough as this one differed by over 0.05 eV in five (by up to 1.2 eV, or about 50%), and in a sixth only one of them found a minimum with the molecule whole. So a lower structure is missed in a few per cent or more. In 25 cases, 1.3 to 2 times the area moved the energy by 0.02 eV on average (1%), and 0.19 at most. On ten metallic faces two more held layers moved CO's and O's energies by 0.06 eV on average (2%), and by 0.13 at most.", "notes": ["θ-TaN has the structure of WC, and isn't the usual hexagonal phase, ε. Barrier films are mostly cubic or amorphous.", "The energies here count from a higher, metastable form."], "adsorption_energy_eV": {"r²SCAN+rVV10": -4.64, "rev-vdW-DF2": -4.0, "vdW-DF2": -1.89}, "agreement": "The 3 functionals agree on the sign. They span 2.75 eV, or 59% of r²SCAN+rVV10's value.", "log10_of_the_desorption_rate_per_s": {"about": "Only an estimate, which takes the binding energy for the barrier. Its prefactor of 1e16 per second is assumed, and could be off by two or three powers of ten. Each 0.1 eV of error in the energy is about another, and r²SCAN+rVV10 mostly binds too strongly, so the true rate is probably higher, and may lie outside the range. A reaction may come first.", "150 °C": {"r²SCAN+rVV10": -39, "range_over_the_functionals": [-39, -7]}, "300 °C": {"r²SCAN+rVV10": -25, "range_over_the_functionals": [-25, -1]}}, "in_r²SCAN+rVV10": {"geometry": {"about": "A bond here is a distance within 0.4 Å of the sum of two covalent radii, or 0.3 Å with H.", "binding": "3 of its C are each bonded to 1 Ta of the surface; its N is bonded to 1 Ta of the surface; 2 of its C are each bonded to 3 Ta of the surface; 1 of its C is bonded to 2 Ta of the surface; 2 of its H are each bonded to 1 Ta of the surface.", "bonds_to_the_surface": {"adsorbate C (which had bonds to 2 C and 1 H) to surface Ta (which had 3 N among its neighbours)": {"ang": [2.11, 2.16, 2.16, 2.35, 2.35, 2.39, 2.39, 2.57, 2.58], "bond_index_ICOBI": [0.64, 0.57, 0.57, 0.33, 0.33, 0.32, 0.32, 0.26, 0.26]}, "adsorbate N (which had bonds to 1 C and 2 H) to surface Ta (which had 3 N among its neighbours)": {"ang": [2.27], "bond_index_ICOBI": [0.43]}, "adsorbate C (which had bonds to 2 C and 1 N) to surface Ta (which had 3 N among its neighbours)": {"ang": [2.5, 2.5], "bond_index_ICOBI": [0.26, 0.26]}, "adsorbate H (which had bonds to 1 C) to surface Ta (which had 3 N among its neighbours)": {"ang": [2.28, 2.29], "bond_index_ICOBI": [0.06, 0.06]}}, "height_of_its_lowest_C_over_the_outermost_Ta_ang": 1.73, "its_most_changed_bonds_free_and_adsorbed_ang": {"C–C": [[1.39, 1.532], [1.39, 1.531], [1.386, 1.516], [1.386, 1.516]], "C–N": [[1.39, 1.459]], "C–H": [[1.084, 1.122], [1.084, 1.121], [1.082, 1.084], [1.085, 1.086]]}, "largest_move_in_the_slab_but_for_H_ang": {"Ta": 0.1}, "shortest_distance_to_its_periodic_images_ang": 4.97}, "parts_of_the_energy_eV": {"straining_the_slab": 0.23, "straining_the_adsorbate": 5.9, "between_its_periodic_images_without_the_slab": 0.03, "joining_the_two_in_those_shapes": -10.8}, "rVV10's_term_within_the_whole_eV": -0.82, "bader_charges_e": {"net_on_the_adsorbate's_atoms": -2.11, "at_its_closest_bonds_before_and_after": {"adsorbate N (which had bonds to 1 C and 2 H)": [-1.15, -1.17], "adsorbate C (which had bonds to 2 C and 1 N)": [0.42, 0.01], "adsorbate C (which had bonds to 2 C and 1 H)": [-0.02, -0.31], "adsorbate H (which had bonds to 1 C)": [0.01, -0.03]}}, "dipole_of_the_free_adsorbate_debye": 1.7, "work_function_clean_and_covered_eV": [5.23, 3.58], "d_band_centre_of_the_clean_site_from_the_fermi_level_eV": {"Ta": 1.42}, "structure": {"about": "In Å, from the slab's nearest atom, with z along the outward normal.", "cell_ang": [[10.15, 0.0, 0.0], [-5.075, 8.79, 0.0], [0.0, 0.0, 30.0]], "adsorbate": ["N 4.44 0.00 2.29", "C 3.00 0.00 2.01", "C 2.34 -1.29 2.20", "C 0.88 -1.26 1.78", "C 0.09 0.01 2.11", "C 0.88 1.27 1.78", "C 2.34 1.30 2.19", "H 4.73 0.83 2.80", "H 4.73 -0.83 2.80", "H 2.63 -1.93 3.02", "H 0.35 -2.17 2.17", "H -0.53 0.01 3.00", "H 0.35 2.18 2.16", "H 2.63 1.94 3.02"], "nearest_atoms_of_the_slab": ["Ta 0.00 0.00 0.00", "Ta 2.52 1.48 0.05", "Ta 2.52 -1.48 0.05", "Ta 5.10 0.00 0.13", "Ta -0.02 2.94 0.05", "Ta -0.02 -2.94 0.05", "N 0.83 1.48 -1.44", "N 0.83 -1.49 -1.44", "N 3.40 0.00 -1.41", "Ta 5.10 2.97 0.03", "Ta 5.09 -2.97 0.03", "Ta -2.58 1.48 0.04", "Ta -2.59 -1.49 0.04", "Ta 2.54 4.44 0.03", "Ta 2.54 -4.44 0.04"]}}, "as_the_other_functionals_relaxed_it": {"rev-vdW-DF2": {"lattice_longer_by_percent": 0.3, "bond_from_its_C_to_Ta_ang": 2.12}, "vdW-DF2": {"lattice_longer_by_percent": 2.7, "binding": "3 of its C are each bonded to 1 Ta of the surface; its N is bonded to 1 Ta of the surface; 2 of its C are each bonded to 2 Ta of the surface.", "bond_from_its_C_to_Ta_ang": 2.2}}, "orbital_levels_from_the_vacuum_eV": {"about": "An empty level within 1.2 eV of the vacuum is left out.", "r²SCAN+rVV10": {"free_adsorbate": {"highest_filled": -5.13}}}, "runs_below": "They are those on the slab with its adsorbate, and any that ran out of memory. The references' had like inputs, and are left out with their warnings. The first steps were stopped after six on purpose, which the DFT code can call a failure.", "run_times": ["relaxations with a learned potential, and not DFT (98 atoms): 32 s on one shared H100.", "search for poses with the learned potential PET-MAD-S 1.6.0 and D3 (98 atoms): 1,339 s on 16 vCPUs (AMD EPYC).", "r²SCAN+rVV10 first steps from several poses in the DFT code, 2 runs (98 atoms): 333 to 1,288 s each on 8 vCPUs (AMD EPYC).", "run in the DFT code that needed more memory, 2 runs: 762 to 1,267 s each on 8 vCPUs (AMD EPYC).", "r²SCAN+rVV10 single point (98 atoms): 584 s on 16 vCPUs (AMD EPYC).", "rev-vdW-DF2 relaxation (98 atoms): 287 s on 8 vCPUs (Intel Xeon).", "rev-vdW-DF2 single point (98 atoms): 174 s on 8 vCPUs (AMD EPYC).", "vdW-DF2 relaxation (98 atoms): 727 s on 8 vCPUs (Intel Xeon).", "vdW-DF2 single point (98 atoms): 192 s on 8 vCPUs (AMD EPYC)."]}